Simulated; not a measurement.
{"formula": "LiTiO(PO4)", "space_group": "Pnma", "property": "electric field gradients and quadrupole couplings", "method": {"name": "r²SCAN", "program": "dft", "known_error": "In our tests on 74 crystals, 83 quadrupole couplings of various elements lay typically 10% from the measured ones, and within 25% four times in five, though small ones can be far off."}, "notes": ["The gradients are for atoms at rest. Vzz is the tensor's principal value of largest size. A coupling is the size of eQVzz/h, for the isotope's tabulated quadrupole moment Q (Stone, IAEA, INDC(NDS)-0833, 2021). A site's number counts its element's sites in the structure's order.", "The remaining notes are on the crystal's structure and ground state.", "In a wide-gap oxide of Ti, V, Nb, Ta, Mo or W, the gap in r²SCAN is typically 0 to 15% below the measured edge of absorption, by our tests."], "values": {"sites": {"Li": {"Vzz_1e21_V_per_m2": 0.103, "asymmetry": 0.58, "isotope": "7Li", "quadrupole_coupling_size_MHz": 0.1, "highest_NQR_line_MHz": 0.053}, "Ti": {"Vzz_1e21_V_per_m2": -4.5, "asymmetry": 0.04, "Vzz_axis": "along a", "isotope": "49Ti", "quadrupole_coupling_size_MHz": 26.9, "highest_NQR_line_MHz": 5.76}, "P": {"Vzz_1e21_V_per_m2": 0.5, "asymmetry": 0.57}, "O1": {"Vzz_1e21_V_per_m2": 9.3, "asymmetry": 0.08, "isotope": "17O", "quadrupole_coupling_size_MHz": 5.75, "highest_NQR_line_MHz": 1.72}, "O2": {"Vzz_1e21_V_per_m2": 9.26, "asymmetry": 0.07, "isotope": "17O", "quadrupole_coupling_size_MHz": 5.73, "highest_NQR_line_MHz": 1.72}, "O3": {"Vzz_1e21_V_per_m2": -0.79, "asymmetry": 0.44, "isotope": "17O", "quadrupole_coupling_size_MHz": 0.491, "highest_NQR_line_MHz": 0.142}, "O4": {"Vzz_1e21_V_per_m2": 9.6, "asymmetry": 0.31, "isotope": "17O", "quadrupole_coupling_size_MHz": 5.94, "highest_NQR_line_MHz": 1.75}}}, "structure": {"cell": {"a": 7.377, "b": 6.385, "c": 7.244}, "sites": [["Li", "4a", 0, 0, 0], ["Ti", "4c", 0.1654, 0.25, 0.2796], ["P", "4c", 0.374, 0.25, 0.8714], ["O", "4c", 0.0489, 0.25, 0.5141], ["O", "4c", 0.206, 0.25, 0.9984], ["O", "4c", 0.3889, 0.25, 0.3456], ["O", "8d", 0.1282, 0.5563, 0.2464]], "relaxed_in": "r²SCAN", "starting_structure": "a measured one from the Crystallography Open Database"}, "ground_state": {"method": "r²SCAN", "program": "dft", "energy_above_hull_meV_per_atom": 0, "magnetic_order": "none"}, "notes_on_the_results": {"notes": ["Among the atoms of Ti, Vzz lies along 2 different directions."]}, "run_times": {"this_property": ["r²SCAN single point with electric field gradients (32 atoms, 120 k-points): 8 s on 16 vCPUs (AMD EPYC)."]}}